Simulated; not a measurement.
{"formula": "Cu3AsSe2S2", "space_group": "C2", "property": "surface energy and work function", "of": {"face": "(0 0 1)", "terminations": ["half a plane of Cu, with Se at 0.58 Å beneath it as cut", "half a plane of Cu, with Se at 0.58 Å beneath it as cut"]}, "method": {"name": "r²SCAN on a slab", "program": "dft", "known_error": "In our r²SCAN tests, work functions were 0.2 eV too low on average and up to 0.7 (37 faces of 16 crystals), and five elements' mean surface energies within 21% of measurement; compounds' are untested."}, "notes": ["The surface stress is rough: in our test on one face of a metal, it went from 0.8 to 1.9 N/m with the mesh and the thickness.", "The cut leaves half of one plane on each side, and a face that ends in a whole plane can have very different values.", "The cut breaks 9.2 Cu–Se (2.40 to 2.43 Å) and 3.1 Cu–S (2.28 Å) bonds per nm², for the two new faces together.", "The slab's two sides end in the same planes, but their atoms may lie differently, so its energy and stress are their means, and any pair of numbers has one for each.", "The slab is bare and stoichiometric. A learned potential (PET-OMat) chose its cut and starting positions, from which r²SCAN relaxed it, with its middle held. A reconstruction may have been missed, and no other thickness was tried.", "The remaining notes are on the crystal's structure and ground state.", "r²SCAN puts Cu's and Ag's filled d levels too high, so such a compound's gap is typically 0.6 to 1.1 eV too narrow, and can close."], "caution": "Some of these results are doubtful; see the notes after them.", "values": {"mean_surface_energy_J_per_m2": 0.37, "work_function_eV": [4.79, 4.79], "mean_tensile_surface_stress_averaged_over_directions_N_per_m": 0.0, "outer_atoms_move_out_from_slab_middle_A": [{"Cu": -0.98}, {"Cu": -1.01}]}, "structure": {"cell": {"a": 12.012, "b": 5.402, "c": 5.421, "beta": 116.32}, "sites": [["Cu", "2a", 0, 0, 0], ["Cu", "4c", 0.2502, 0.4807, 0.2779], ["As", "2b", 0, 0.4658, 0.5], ["Se", "4c", 0.1302, 0.7299, 0.8806], ["S", "4c", 0.1252, 0.2283, 0.3742]], "relaxed_in": "r²SCAN", "starting_structure": "a calculated one from the Open Quantum Materials Database", "slab": {"atoms": 48, "thickness_A": 14.6, "surface_cell": {"a": 6.59, "b": 10.09, "gamma": 77.7}}}, "ground_state": {"method": "r²SCAN", "program": "dft", "energy_above_hull_meV_per_atom": 24, "magnetic_order": "none"}, "notes_on_the_results": {"notes": ["Relaxing moves Cu atoms by up to 1.1 Å, so the values are of a face that has rearranged, and may no longer end as it was cut.", "The slab has a gap of 0.16 eV, at whose middle the Fermi level is taken.", "The atoms of so soft a crystal can stay where the learned potential left them, with forces under the limit, so the outer atoms' moves are unsure.", "Another cut of this face gives 0.43 J/m², as the mean of its two sides.", "Another cut of this face gives 0.38 J/m²."]}, "run_times": {"this_property": ["The learned potential PET-OMat, first guess at the structure, which DFT may not use (8 atoms): 12 s on 4 vCPUs (AMD EPYC).", "The learned potential PET-OMat, screening and relaxations of candidate slabs, 3 runs (at most 112 atoms): from 58 s (1 face) to 3.0 min (15 faces) on 16 vCPUs, summing to 5.0 min.", "r²SCAN relaxation in a fixed cell, 5 runs (cell with vacuum): from 74 s (24 atoms, 49 k-points, 5 steps) to 6.0 min (48 atoms, 24 k-points, 6 steps) on 16 vCPUs, summing to 13 min.", "r²SCAN single point, 9 runs: from 53 s (24 atoms, 100 k-points, cell with vacuum) to 3.3 min (16 atoms, 756 k-points) on 16 vCPUs, summing to 16 min.", "r²SCAN single point (8 atoms, 1,360 k-points): 5.7 min on 4 vCPUs (Intel Xeon Platinum 8175M).", "r²SCAN single point with band energies, 2 runs (48 atoms, cell with vacuum): 3.8 min (50 k-points, bands at 18 k-points) and 4.4 min (54 k-points, bands at 17 k-points) on 16 vCPUs (Intel Xeon).", "Together these used 12 vCPU-hours.", "These runs were for 5 cuts of its faces together."]}}